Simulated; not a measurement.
{"material": "amorphous Sb₄₀Ge₉Te₅₁", "family": "selector and phase-change alloys", "design": {"base": "Te", "second": "Ge", "second_percent": 9, "third": "Sb", "third_percent": 40, "fourth": null, "fourth_percent": 0}, "nominal_atomic_percent": {"Ge": 9.0, "Sb": 40.0, "Te": 51.0}, "method": "One cell of this glass, which learned potentials quenched from the melt and DFT then relaxed. One cell's values scatter about the glass's. The melts were cooled under a load, which was chosen to bring six trial glasses near their measured densities. So fast a quench leaves more disorder than a real glass has, and the composition may really crystallise or unmix. The cells were relaxed in r²SCAN+rVV10 at one k-point, without spin, first by VASP and then more tightly by our DFT code, which moved this cell's atoms by up to 0.60 Å. The density, the neighbours, the spectrum and HSE06's levels are our DFT code's, of the cells as it left them. The moduli, the formation energy and any dielectric constant are VASP's, of the cells as VASP had left them. A cell counts as relaxed if no force is over 0.15 eV/Å. A learned potential proposes how the ions follow a strain or a field, and directions in which it slides are pinned. That can leave one cell's modulus a fifth too high. The moduli are Voigt's averages, an upper bound. Neighbours are counted within 0.4 Å of the sum of their covalent radii but not across four-membered rings, and their means are over the atoms. The mean bond length averages each kind of bond's median. The formation energy is from the elements' crystals and molecules, whose runs had their own cutoff and k-meshes, with no correction. The electrons' responses are plain r²SCAN's. The spectrum is our DFT code's, of independent electrons on a 2×2×2 mesh, with the empty bands raised by HSE06's shift. Tauc's line is fitted where α is 100,000 to 400,000 per cm. The index is at 1550 nm, from that spectrum alone. The index leaves out the defects' absorption, below the Tauc gap or under 0.25 eV in r²SCAN. A nearly gapless cell's index can be a fifth from the others'. In plain r²SCAN this cell's gap is 0.53 eV at Γ, but 0.28 eV on the spectrum's mesh, so a gap at Γ overstates its band gap.", "check_against_measurements": {"summary": "Against measurements on chalcogenide films and glasses, this method's mean error, and its root-mean-square error in a change, were: density 3% low and 4% (32 cases, and 1 with no value); Young's modulus 14% low and 20% (32 cases); index 7% high and 11% (18 cases); dielectric constant κ 4% high and 24% (8 cases, and 2 with no value); Tauc gap 22% low and 29% (27 cases). Over amorphous materials of all sorts, they were 1% high and 2% for 50 bond lengths, and 1% high and 13% for 53 coordination numbers. Between like materials the Tauc gap did no better than predicting no change. There were too few cases to judge dielectric constant κ. No formation energy or thermal conductivity was compared. The check didn't have our DFT code's relaxation, spectra and levels, so the errors with those are untested.", "properties": {"density": {"bar": "met", "least_change_taken_as_resolved": "10%"}, "Young's modulus": {"bar": "missed, with an error in a change of 20%, against a bar of 13% and 44% for predicting no change", "least_change_taken_as_resolved": "22%"}, "refractive index": {"bar": "missed, with an error in a change of 11%, against a bar of 3.5% and 22% for predicting no change", "least_change_taken_as_resolved": "13%"}, "mean bond length": {"bar": "missed, with an error in a change of 2.7% among films, against a bar of 2% and 22% for predicting no change", "least_change_taken_as_resolved": "4%"}, "mean coordination number": {"bar": "missed, with an error in a change of 13% (15% among films), against a bar of 10% and 69% for predicting no change", "least_change_taken_as_resolved": "17%"}}, "failed": {"Tauc gap, between like materials": "an error in a change of 29%, against a bar of 9% and 24% for predicting no change"}}, "atoms_in_the_cell": {"Ge": 9, "Sb": 40, "Te": 51}, "density_g_per_cm3": 5.806, "youngs_modulus_gpa": null, "mean_coordination": 2.76, "mean_bond_length_angstrom": 2.866, "formation_energy_ev_per_atom": 0.026, "refractive_index": 5.278, "tauc_gap_ev": 0.521, "bulk_modulus_gpa": null, "shear_modulus_gpa": null, "hse06_gap_between_levels_at_gamma_ev": 0.716, "failures": ["It gave no response to a field. The electrons didn't reach self-consistency."], "structure_from_the_learned_potential": {"cubic_cell_side_angstrom": 14.892, "positions_angstrom": {"Ge": [[8.955, 7.759, 9.378], [3.945, 7.016, 2.197], [5.123, 2.843, 5.448], [0.808, 4.221, 8.737], [1.256, 13.241, 6.219], [3.04, 1.101, 8.737], [3.206, 14.202, 12.079], [6.013, 7.297, 11.143], [9.939, 8.232, 1.343]], "Sb": [[0.732, 9.529, 3.492], [4.321, 12.083, 13.359], [8.378, 14.093, 13.927], [9.014, 11.263, 10.798], [3.85, 12.638, 6.142], [1.673, 1.049, 3.906], [12.891, 4.981, 0.801], [2.859, 13.279, 1.859], [9.426, 4.022, 7.324], [12.166, 0.843, 0.113], [9.688, 6.078, 13.361], [0.368, 4.466, 4.991], [14.469, 6.208, 11.98], [5.392, 9.101, 5.783], [2.835, 7.993, 9.097], [6.248, 6.628, 0.888], [3.001, 9.412, 1.534], [7.498, 4.466, 2.469], [10.657, 10.207, 7.27], [12.02, 6.929, 4.937], [5.229, 12.595, 8.793], [7.334, 1.197, 10.104], [0.078, 11.567, 7.956], [1.618, 11.867, 14.525], [5.192, 1.809, 14.499], [13.41, 7.386, 8.081], [1.85, 2.914, 12.498], [13.539, 13.814, 9.141], [13.834, 9.624, 1.272], [2.074, 5.479, 1.046], [6.993, 11.037, 1.963], [4.038, 6.713, 4.85], [0.835, 14.461, 13.343], [6.607, 3.832, 9.031], [3.89, 7.867, 12.702], [10.585, 12.657, 2.593], [12.045, 12.055, 13.189], [11.273, 2.479, 3.936], [6.779, 4.825, 11.757], [9.558, 14.754, 6.654]], "Te": [[7.853, 10.588, 8.347], [11.978, 14.846, 5.144], [12.128, 7.438, 13.517], [5.914, 7.187, 8.531], [7.866, 1.972, 13.345], [3.978, 3.696, 7.838], [14.389, 12.384, 11.481], [10.195, 1.675, 8.795], [5.578, 9.445, 14.378], [1.064, 7.723, 14.436], [10.572, 3.617, 14.697], [6.494, 5.314, 5.027], [11.594, 9.463, 3.108], [8.348, 2.268, 5.349], [13.735, 2.566, 2.384], [4.279, 0.002, 4.437], [0.498, 12.835, 3.682], [4.477, 10.834, 3.553], [11.413, 9.071, 9.777], [9.81, 0.392, 1.642], [13.437, 10.211, 6.072], [7.701, 8.358, 2.935], [6.041, 2.079, 2.327], [0.7, 1.717, 10.178], [10.907, 12.903, 8.781], [14.032, 3.552, 13.207], [0.806, 0.914, 6.7], [4.49, 1.467, 11.249], [9.552, 5.149, 10.624], [9.54, 11.176, 0.277], [2.318, 5.246, 10.825], [1.094, 6.54, 6.836], [6.208, 0.108, 7.721], [2.86, 9.855, 6.886], [10.979, 14.576, 12.447], [2.192, 0.979, 0.778], [10.714, 5.697, 2.761], [4.475, 4.661, 14.036], [13.275, 12.968, 0.719], [2.551, 13.226, 9.726], [8.162, 12.405, 4.191], [9.625, 7.526, 6.331], [12.216, 4.067, 6.202], [6.918, 13.004, 11.555], [0.12, 8.708, 10.003], [13.176, 4.949, 9.663], [2.934, 3.68, 3.858], [8.145, 8.645, 11.952], [5.683, 13.662, 0.503], [0.034, 6.575, 3.071], [3.271, 10.098, 11.089]]}}, "structure_relaxed_by_dft": {"cubic_cell_side_angstrom": 15.097, "positions_angstrom": {"Ge": [[9.415, 7.982, 9.48], [4.061, 7.125, 2.173], [4.915, 2.879, 5.653], [0.594, 4.365, 8.863], [1.224, 13.399, 6.243], [2.934, 1.148, 8.987], [3.262, 14.401, 12.254], [6.416, 7.338, 11.07], [10.058, 7.975, 1.475]], "Sb": [[0.789, 9.601, 3.242], [4.545, 12.284, 13.51], [8.429, 14.383, 14.14], [9.408, 11.553, 11.089], [3.814, 12.731, 6.137], [1.612, 0.998, 3.966], [12.921, 5.06, 0.923], [2.887, 13.344, 1.884], [9.72, 4.009, 7.258], [12.264, 0.951, 0.244], [9.552, 5.97, 13.595], [0.306, 4.531, 5.018], [14.575, 6.332, 12.215], [5.426, 9.219, 5.866], [2.871, 8.12, 9.184], [6.431, 6.718, 0.957], [3.096, 9.521, 1.447], [7.504, 4.51, 2.582], [10.689, 10.617, 7.294], [12.382, 7.563, 4.813], [5.1, 12.791, 8.798], [7.106, 1.267, 10.121], [15.027, 11.715, 7.928], [1.826, 12.032, 14.593], [5.171, 1.872, 14.779], [13.672, 7.622, 8.251], [1.639, 2.976, 12.605], [13.672, 13.932, 9.278], [14.265, 9.075, 0.976], [2.239, 5.489, 1.0], [7.238, 11.071, 2.016], [4.102, 6.848, 4.859], [0.837, 14.62, 13.576], [6.646, 3.836, 8.806], [4.394, 8.05, 12.72], [10.796, 12.819, 2.583], [12.111, 12.606, 13.307], [11.694, 2.283, 4.174], [6.785, 4.719, 11.534], [9.628, 15.02, 6.748]], "Te": [[7.993, 10.339, 8.978], [12.156, 14.836, 5.42], [12.055, 7.237, 13.967], [6.054, 7.342, 8.439], [7.793, 2.033, 13.635], [3.899, 3.84, 8.066], [14.527, 12.613, 11.637], [10.195, 1.714, 8.903], [5.862, 9.612, 14.507], [1.404, 7.705, 14.452], [10.653, 3.532, 0.146], [6.436, 5.29, 5.129], [11.835, 9.558, 2.8], [8.58, 2.258, 5.36], [14.094, 2.702, 2.67], [4.272, 15.017, 4.398], [0.5, 13.107, 3.653], [4.597, 10.879, 3.483], [11.695, 9.549, 9.776], [9.932, 0.331, 1.794], [13.321, 10.718, 5.942], [7.787, 8.34, 3.04], [6.048, 2.138, 2.399], [0.536, 1.731, 10.322], [10.851, 13.464, 9.44], [14.046, 3.681, 13.364], [0.823, 0.848, 6.778], [4.423, 1.618, 11.44], [9.602, 4.631, 11.125], [9.745, 11.424, 0.3], [2.07, 5.355, 11.044], [1.064, 6.588, 7.008], [6.028, 0.145, 7.771], [2.879, 9.946, 6.934], [11.253, 0.174, 12.745], [2.213, 0.819, 0.883], [10.941, 5.808, 3.085], [4.463, 4.671, 14.285], [13.427, 13.209, 0.614], [2.555, 13.407, 9.901], [8.377, 12.428, 4.222], [9.903, 8.121, 6.186], [12.486, 3.905, 6.414], [7.236, 13.256, 11.67], [0.246, 8.841, 10.209], [13.177, 5.275, 9.827], [2.862, 3.691, 3.954], [8.63, 8.422, 12.127], [5.901, 13.803, 0.525], [0.015, 6.769, 3.041], [3.609, 10.194, 11.109]]}}, "structure_as_vasp_had_left_it": {"cubic_cell_side_angstrom": 15.081, "positions_angstrom": {"Ge": [[9.153, 7.857, 9.501], [3.996, 7.146, 2.183], [5.033, 2.871, 5.576], [0.726, 4.342, 8.819], [1.273, 13.416, 6.274], [3.006, 1.154, 8.932], [3.271, 14.446, 12.273], [6.2, 7.55, 11.047], [10.056, 8.007, 1.477]], "Sb": [[0.714, 9.546, 3.396], [4.489, 12.283, 13.537], [8.498, 14.378, 14.11], [9.238, 11.395, 11.008], [3.881, 12.754, 6.186], [1.603, 1.026, 3.954], [13.009, 5.026, 0.834], [2.959, 13.382, 1.908], [9.804, 3.954, 7.337], [12.456, 0.794, 0.178], [9.701, 5.967, 13.695], [0.472, 4.608, 5.08], [14.56, 6.289, 12.119], [5.45, 9.157, 6.056], [2.751, 8.166, 9.264], [6.354, 6.741, 0.922], [2.926, 9.519, 1.462], [7.515, 4.535, 2.493], [10.661, 10.388, 7.211], [12.268, 7.203, 4.898], [5.17, 12.804, 8.874], [7.171, 1.28, 10.193], [0.071, 11.782, 8.074], [1.779, 12.076, 14.642], [5.202, 1.863, 14.721], [13.602, 7.606, 8.122], [1.72, 3.02, 12.617], [13.641, 13.989, 9.302], [13.994, 9.453, 1.23], [2.212, 5.463, 0.983], [7.063, 11.102, 2.056], [4.137, 6.798, 4.877], [0.812, 14.67, 13.562], [6.727, 3.827, 8.841], [4.166, 8.071, 12.819], [10.677, 12.854, 2.616], [12.098, 12.288, 13.436], [11.56, 2.249, 4.083], [6.832, 4.953, 11.506], [9.729, 14.954, 6.873]], "Te": [[7.942, 10.527, 8.657], [12.181, 14.838, 5.398], [12.17, 7.314, 13.858], [5.81, 7.288, 8.379], [7.836, 2.074, 13.532], [4.011, 3.822, 7.991], [14.506, 12.638, 11.667], [10.325, 1.68, 9.0], [5.761, 9.652, 14.515], [1.302, 7.658, 14.465], [10.66, 3.598, 15.018], [6.528, 5.298, 5.075], [11.738, 9.519, 3.043], [8.623, 2.27, 5.407], [13.94, 2.539, 2.394], [4.271, 15.054, 4.41], [0.531, 13.097, 3.709], [4.516, 10.86, 3.493], [11.518, 9.257, 9.717], [10.022, 0.434, 1.722], [13.554, 10.406, 6.221], [7.781, 8.345, 2.993], [6.107, 2.127, 2.37], [0.625, 1.824, 10.265], [10.989, 13.051, 9.005], [14.068, 3.636, 13.296], [0.888, 0.891, 6.806], [4.464, 1.669, 11.433], [9.66, 5.11, 10.988], [9.675, 11.499, 0.278], [2.186, 5.367, 10.978], [1.132, 6.74, 6.858], [6.143, 0.139, 7.801], [2.896, 10.015, 6.985], [11.148, 14.864, 12.677], [2.257, 0.896, 0.893], [10.921, 5.691, 2.931], [4.474, 4.675, 14.259], [13.438, 13.161, 0.727], [2.58, 13.45, 9.916], [8.278, 12.495, 4.238], [9.814, 7.742, 6.223], [12.485, 3.937, 6.278], [7.189, 13.209, 11.713], [0.085, 8.867, 10.15], [13.272, 5.141, 9.726], [2.949, 3.716, 3.916], [8.439, 8.657, 12.068], [5.85, 13.801, 0.556], [15.075, 6.676, 3.052], [3.35, 10.24, 11.22]]}}, "notes_on_the_results": {"why_null": "Values of youngs_modulus_gpa, bulk_modulus_gpa and shear_modulus_gpa that aren't known to be sound are left out."}, "run_times": ["melt and quench on a learned NEP in LAMMPS, and an anneal on PET-MAD-S 1.6, 6 runs (100 atoms): 884 to 2,025 s each on 4 vCPUs (AMD EPYC).", "r²SCAN+rVV10 relaxation in our DFT code, 6 runs (100 atoms): 71 to 249 s each on 8 vCPUs (AMD EPYC).", "r²SCAN optical spectrum and HSE06 levels in our DFT code, 6 runs (100 atoms): 145 to 332 s each on 16 vCPUs (AMD EPYC, Intel Xeon)."]}